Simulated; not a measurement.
{"formula": "C16H12ClNO3", "space_group": "P-1", "property": "effective masses", "method": {"name": "r²SCAN+rVV10 without spin–orbit coupling or phonons, as the bare bands' conductivity masses, averaged over each edge's carriers at 300 K", "program": "The DFT code and BoltzTraP2 26.3.1"}, "notes": ["A carrier's mass is the harmonic mean over directions.", "The distance to the next band is the least at one k-point, among the states within 0.1 eV of the edge.", "A density-of-states mass gives the effective density of states at 300 K, and can lie under the conductivity mass where a band isn't parabolic.", "Values are capped at 50 mₑ. A heavier mass is only rough, and the interpolation's noise can make it far too light.", "Coordinates of k are in the reciprocal axes of the conventional cell.", "The remaining notes are on the crystal's structure and ground state.", "In a crystal of molecules, the gap in r²SCAN+rVV10 was typically 35 to 45% narrower than by G₀W₀ in our tests."], "structure": {"cell": {"a": 6.936, "b": 7.586, "c": 12.878, "alpha": 99.2, "beta": 101.5, "gamma": 96.15}, "sites": [["C", "2i", 0.0162, 0.1083, 0.3248], ["C", "2i", 0.0396, 0.7775, 0.0272], ["C", "2i", 0.0714, 0.9576, 0.3665], ["C", "2i", 0.0705, 0.6855, 0.9311], ["C", "2i", 0.0793, 0.1635, 0.6186], ["C", "2i", 0.0913, 0.411, 0.1449], ["C", "2i", 0.1488, 0.2261, 0.9503], ["C", "2i", 0.1811, 0.8627, 0.6984], ["C", "2i", 0.2396, 0.4012, 0.5689], ["C", "2i", 0.2783, 0.1366, 0.6405], ["C", "2i", 0.2838, 0.414, 0.1264], ["C", "2i", 0.3096, 0.3216, 0.028], ["C", "2i", 0.3302, 0.9848, 0.6791], ["C", "2i", 0.3995, 0.2838, 0.6054], ["C", "2i", 0.4202, 0.6097, 0.3126], ["C", "2i", 0.4592, 0.5092, 0.2098], ["H", "2i", 0.0683, 0.6375, 0.4584], ["H", "2i", 0.0639, 0.4842, 0.2188], ["H", "2i", 0.1313, 0.2052, 0.3116], ["H", "2i", 0.1683, 0.1555, 0.8739], ["H", "2i", 0.2184, 0.6862, 0.9159], ["H", "2i", 0.2264, 0.9417, 0.3907], ["H", "2i", 0.2194, 0.7432, 0.7291], ["H", "2i", 0.3127, 0.7017, 0.2938], ["H", "2i", 0.3488, 0.5113, 0.3522], ["H", "2i", 0.4578, 0.3256, 0.0126], ["H", "2i", 0.4598, 0.6946, 0.5104], ["H", "2i", 0.4828, 0.9578, 0.6916], ["O", "2i", 0.2696, 0.5379, 0.5302], ["O", "2i", 0.3707, 0.4971, 0.8019], ["O", "2i", 0.4622, 0.208, 0.5114], ["N", "2i", 0.0619, 0.3224, 0.5769], ["Cl", "2i", 0.2458, 0.8964, 0.1209]], "relaxed_in": "r²SCAN+rVV10", "starting_structure": "a measured one from the Crystallography Open Database"}, "values": {"electron_mass_mₑ": 10, "electron_masses_by_direction_mₑ": {"along [110]": 4.3, "at 5° from [1−10]": 16, "at 2° from the normal to the ab plane": "over 50"}, "electron_density_of_states_mass_mₑ": 9.5, "effective_density_of_conduction_states_at_300_K_per_cm3": 7.3e+20, "conduction_bottom_at": "near k = (0.24, −0.33, 0.22)", "distance_to_the_next_conduction_band_eV": 0.04, "hole_mass_mₑ": 22, "hole_masses_by_direction_mₑ": {"at 8° from b": 8.7, "at 15° from [10−1]": "over 50", "at 24° from [101]": "over 50"}, "hole_density_of_states_mass_mₑ": 11, "effective_density_of_valence_states_at_300_K_per_cm3": 8.8e+20, "valence_top_at": "zone-boundary point k = (0, 0.5, 0)", "distance_to_the_next_valence_band_eV": 0.35}, "ground_state": {"method": "r²SCAN+rVV10", "program": "dft", "energy_above_hull_meV_per_atom": 245, "magnetic_order": "none"}, "notes_on_the_results": {"notes": ["Electrons, whose edge lies at a point near k = (0.24, −0.33, 0.22): 4.31 mₑ along [110], 16.0 at 5° from [1−10] and 180 at 2° from the normal to the ab plane, with a harmonic mean of 10.0. Their density-of-states mass, with all bands and valleys, is 9.46 mₑ. At the edge's own wavevector, the next band lies 0.30 eV higher. Among the states within 0.1 eV of the edge, that vertical distance falls to about 0.04 eV.", "Holes, whose edge lies at the zone-boundary point k = (0, 0.5, 0): 8.69 mₑ at 8° from b, 71 at 15° from [10−1] and 110 at 24° from [101], with a harmonic mean of 21.6. Their density-of-states mass, with all bands and valleys, is 10.7 mₑ. At the edge's own wavevector, the next band lies 0.40 eV lower. Among the states within 0.1 eV of the edge, that vertical distance falls to about 0.35 eV."], "on_the_method": {"known_error": "We have no test on crystals of molecules or on bands as narrow as its electrons' and holes', whose masses depend strongly on the functional, and whose real carriers often hop as small polarons."}}, "run_times": {"this_property": ["r²SCAN+rVV10 single point with band energies, 6 runs (66 atoms, 18 k-points): from 13 s (bands at 1 k-point) to 2.2 min (bands at 295 k-points) on 16 vCPUs, summing to 6.2 min.", "BoltzTraP2, band interpolation and Boltzmann transport (66 atoms, 4 bands, 449 irreducible k-points): 4 s on 4 vCPUs (AMD EPYC).", "Together these used 1.7 vCPU-hours."]}}